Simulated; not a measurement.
{"formula": "BaYCuSe3", "space_group": "Cmcm", "property": "point defect", "of": {"defect": "Mg on Y's site"}, "method": {"name": "HSE06 supercell at one k-point, with the atoms held where r²SCAN+rVV10 left them after a search in PBEsol, and corrected for its size", "program": "VASP 6.6.1, with our DFT code for the band gap and the permittivities, and pydefect 0.10.1 for the correction"}, "notes": ["Charges from +1 to −1 were calculated, in a supercell of 60 atoms whose images lie 10.6 Å apart. There, at one mean-value k-point, away from Γ, VASP relaxed eight defect structures with PBEsol, and then, with r²SCAN+rVV10, the best at each charge that the defect held. A relaxation stops, often at its first step in the second functional, once it is predicted to gain under 4 meV more in the first or 8 meV in the second, and that gain is counted. One that runs out of steps may have up to 50 meV left. The size correction (after Kumagai and Oba) uses a static permittivity of 12.4 to 15.9 by axis.", "Only the nearest neighbours are listed, so longer bonds may be left out.", "The remaining notes are on the crystal's structure and ground state.", "r²SCAN+rVV10 puts Cu's and Ag's filled d levels too high, so such a compound's gap is typically 0.6 to 1.1 eV too narrow, and can close."], "caution": "Some of these results are doubtful; see the notes after them.", "values": {"host_band_gap_eV": 1.78, "stable_charges": [0, -1], "transition_levels": [{"charges": "0/-1", "above_valence_band_eV": null, "below_conduction_band_eV": null}]}, "structure": {"cell": {"a": 4.148, "b": 13.908, "c": 10.591}, "sites": [["Ba", "4c", 0, 0.2538, 0.25], ["Y", "4a", 0, 0, 0], ["Cu", "4c", 0, 0.533, 0.25], ["Se", "4c", 0, 0.9321, 0.25], ["Se", "8f", 0, 0.3648, 0.5616]], "relaxed_in": "r²SCAN+rVV10", "starting_structure": "a calculated one from the Materials Project"}, "ground_state": {"method": "r²SCAN+rVV10", "program": "our DFT code", "energy_above_hull_meV_per_atom": 0, "magnetic_order": "none"}, "notes_on_the_results": {"notes": ["VASP then ran HSE06 on two of the defect's structures and on the perfect cell, with the atoms held. Those are the states that were stable in r²SCAN or might become so, and the hybrid hasn't tested any other charge. The valence-band top is the perfect cell's highest level, moved by r²SCAN's step from its k-point to the true top, and the gap of 1.8 eV is HSE06's by our DFT code.", "A carrier is widely spread in the hybrid. In so small a cell its exchange with itself and the size correction then make its level too deep, so that isn't settled. In our tests such acceptors came out 0.15 to 0.35 eV deeper than measured.", "As the Fermi level rises through the gap, the defect's charge goes from 0 to −1. (0/−1) isn't settled, and came out 0.07 eV above the valence-band top and 1.71 eV below the conduction-band bottom. No positive state was found to be stable in the gap.", "Counting from the valence-band top, the study from r²SCAN+rVV10's energies, in the same gap, has (0/−1) shallow, about 0.04 eV from the valence-band top by a hydrogen-like model.", "At a charge of −1, it has 6 Se at 2.72 to 2.84 Å and 4 Cu at 3.46 Å, where Y had 6 Se at 2.81 to 2.87 Å and 4 Cu at 3.39 Å. At a charge of 0, with one unpaired electron, it has 6 Se at 2.72 to 2.84 Å and 4 Cu at 3.45 Å, where Y had 6 Se at 2.81 to 2.87 Å and 4 Cu at 3.39 Å.", "At a charge of 0 a carrier has a wide orbital, which in so small a cell gains up to 0.09 eV too much by exchange with itself, so it may be bound that much less."], "on_the_method": {"known_error": "Only two deep acceptors' levels were checked, which were 0.06 and 0.13 eV deeper than measured."}}, "run_times": {"this_property": ["Our DFT code, r²SCAN single point, 2 runs (12 atoms): 16 s (144 k-points) and 19 s (48 k-points) on 4 vCPUs (AMD EPYC).", "Our DFT code, r²SCAN single point with band energies, 2 runs (12 atoms, 48 k-points): 17 s (bands at 8 k-points) and 29 s (bands at 52 k-points) on 4 vCPUs (AMD EPYC).", "Our DFT code, HSE06 single point with band energies (12 atoms, 81 k-points, bands at 2 k-points): 4.0 min on 16 vCPUs (AMD EPYC).", "Our DFT code, r²SCAN single point with band energies (12 atoms, 96 k-points, bands at 4 k-points): 18 s on 4 vCPUs (AMD EPYC).", "Our DFT code, r²SCAN DFPT Γ-point phonons, permittivity and Born charges with their ground state (12 atoms, 96 k-points, further k-points of its own for the field's response): 79 s on 16 vCPUs (AMD EPYC).", "pydefect, finite-size charge corrections, 11 runs: 2 to 4 s each on 4 vCPUs (AMD EPYC), summing to 26 s.", "Its runs, timed or not, include those on the perfect crystal, and the semilocal search for the defect's structures."]}}